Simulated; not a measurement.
{"material": "amorphous SiO₂/largely crystalline HfO₂ with an oxide layer of 75% Te and 25% Sr", "family": "dipole layers between amorphous silica and largely crystalline hafnia", "design": {"dopant": "Sr", "codopant": "Te", "share": 75}, "added_cations_1e14_per_cm2": {"Sr": 1.81, "Te": 5.44}, "method": "Learned potentials made this structure. NEP89 quenched the two films, and PET-MAD relaxed them, and then, with every mass set to 25 u, melted the middle of the stack at 5000 K, held it at 3200 K for 4.5 ps, cooled it to 1400 K in 9 ps and then to 100 K, and relaxed it. r²SCAN at 500 eV (PAW, Γ point, dipole correction) then relaxed it for up to 12 steps, towards 0.12 eV/Å. Atoms tagged 0 stayed where the potentials put them, and those tagged 2 moved as one body. The undoped stacks' and crystalline oxides' values were calculated beforehand in the DFT code, with the same PAW files. A threshold shift is the vacuum step of a blank, which is the same stack with a layer of HfO₂, less this stack's.", "check_against_measurements": "This method missed its check: for six elements, differences between mean shifts were 0.32 V off, where 0.25 was allowed and predicting no change gives 0.44. That supports a large change's direction, and not its size. The other quantities are unchecked. Measured with Sr alone, in other stacks: the most negative of five caps of unknown dose (Kirsch et al., Applied Physics Letters, 2008), whose shifts were 0.25 to 0.6 V in size (Sivasubramani et al., VLSI Symposium 2007). No measured shift was compared for Te.", "limits": "There is no silicon channel, gate metal or fixed charge, and the layer was put at the interface by hand. The potentials have no explicit long-range electrostatics. PET-MAD's energies favour large dipoles more than r²SCAN's do, so it probably exaggerates differences between layers. The slab's free faces can set its gap. The melt's height is fixed by an assumed volume for each oxide, which the added thickness mostly repeats.", "note": "This is one small glass. Its step scatters from glass to glass by 0.6 to 1.2 V, depending on the layer, so only the mean of many is a prediction. A state's shares are as the DFT code divides it among the atoms, and another division would give other shares.", "zero_of_the_shifts": "The blank only adds HfO₂ to HfO₂, which should shift nothing, yet its vacuum step lies 0.26 ± 0.05 V from that of the stack with no layer, for an unknown cause. So the zero of these shifts is unsure by about that much, and those from the blank were mostly more negative than the measured ones.", "threshold_shift_of_all_cells_V": {"mean": -0.873, "standard_error": 0.079, "cells": 127, "mean_from_the_stack_with_no_layer": -0.61}, "r2SCAN": {"vacuum_step_hafnia_less_silica_eV": -0.795, "slab_gap_eV": 3.286, "highest_filled_state_shares": {"Si": 0.01, "O": 0.8, "Hf": 0.02, "Te": 0.18, "Sr": 0.0}, "lowest_empty_state_shares": {"Si": 0.01, "O": 0.45, "Hf": 0.05, "Te": 0.48, "Sr": 0.0}, "threshold_shift_V": -0.821, "largest_force_left_eV_per_angstrom": 0.146, "dopants": {"Sr": {"effective_coordination_number": 7.06, "oxygen_bond_angstrom": 2.557, "share_of_its_oxygens_on_Si": 0.33, "share_of_its_oxygens_on_Hf": 0.53}, "Te": {"effective_coordination_number": 3.14, "oxygen_bond_angstrom": 1.914, "share_of_its_oxygens_on_Si": 0.17, "share_of_its_oxygens_on_Hf": 0.5}}, "Si_O_Si_bridges": 45, "oxygens_on_one_Si": 6, "O_O_bonds": 0}, "structure_from_the_learned_potentials": {"cell_angstrom": [10.5, 10.5, 30.0], "elements": "Si O Si O O O O O O Si O O O O Si Si O Si O Si O O O O Si O Si Si O O Si O O Si Si Si O O O Si O Si O O O Si Si Si Si O O O O O O O O O O O Si Si O O Si O O Si O O O O Hf O O O O O O O O O O O Hf Hf Hf O Hf O O O O O Hf Hf O O Hf O Hf O O O Hf O O O O Hf Hf O O Hf O O O O Hf Hf O O Hf Hf O O Hf O O Hf O O O Hf Hf O O O Hf O Hf O Hf O O O O Te O O Te Sr O O O O Te Te O Te Sr Te O O O O", "tags": "1110101011001010111000011000011000001001101011011110011011100010000111001111212221121112122211122121222212112221222121112112111221111221122122221111111111111111111111", "positions_angstrom": [[5.092, 8.94, 13.489], [10.454, 0.88, 10.417], [2.513, 8.738, 11.689], [9.895, 1.526, 6.294], [6.1, 2.93, 12.478], [2.95, 8.216, 5.572], [3.594, 8.717, 12.904], [3.954, 6.67, 8.997], [8.641, 2.727, 12.716], [0.198, 0.38, 11.989], [7.539, 0.433, 5.526], [5.524, 9.154, 5.497], [1.649, 7.34, 11.746], [8.316, 4.594, 7.938], [6.816, 8.884, 10.928], [4.426, 3.384, 8.82], [3.154, 4.344, 15.229], [7.234, 4.513, 9.117], [1.839, 2.593, 10.583], [0.412, 2.685, 6.837], [1.203, 8.597, 7.484], [1.874, 0.763, 8.462], [1.94, 2.366, 6.421], [7.416, 5.972, 9.808], [8.174, 6.257, 11.212], [10.326, 4.081, 6.272], [7.068, 9.426, 5.968], [8.041, 10.284, 8.567], [0.317, 2.795, 8.466], [5.756, 8.251, 9.916], [1.88, 2.674, 12.214], [9.375, 7.399, 7.518], [2.1, 6.208, 7.067], [9.219, 7.242, 5.9], [4.06, 9.236, 6.227], [2.875, 1.327, 7.272], [0.83, 1.654, 12.835], [3.12, 4.274, 8.492], [8.546, 5.795, 5.575], [7.578, 3.563, 11.956], [6.024, 9.489, 12.223], [1.636, 7.568, 6.294], [7.827, 7.794, 11.536], [5.764, 4.244, 8.467], [7.557, 3.451, 10.305], [4.604, 3.288, 11.99], [8.265, 1.59, 6.403], [4.314, 8.215, 9.226], [0.593, 6.813, 10.615], [4.557, 3.083, 10.395], [7.585, 10.071, 10.11], [0.289, 7.352, 5.367], [3.415, 0.221, 6.228], [9.797, 6.063, 11.209], [3.256, 8.872, 10.254], [9.588, 9.929, 8.231], [7.595, 5.186, 12.284], [5.413, 9.995, 14.684], [9.488, 10.175, 12.677], [7.849, 1.303, 7.982], [10.303, 8.498, 8.281], [2.657, 5.803, 8.541], [1.431, 5.895, 9.593], [7.112, 9.356, 7.6], [8.732, 4.411, 6.394], [4.313, 8.902, 7.778], [8.168, 8.371, 5.366], [0.98, 1.724, 9.497], [1.545, 9.961, 11.87], [0.029, 8.107, 9.818], [4.19, 2.051, 7.918], [7.878, 3.098, 5.901], [4.562, 9.966, 19.072], [5.967, 3.491, 18.951], [2.912, 3.278, 18.418], [5.937, 5.984, 19.029], [0.735, 4.242, 24.633], [2.348, 8.797, 18.721], [4.236, 4.242, 24.633], [0.736, 9.491, 24.634], [9.488, 1.833, 22.624], [4.158, 0.694, 20.734], [9.183, 6.017, 18.988], [7.736, 9.49, 24.633], [7.836, 9.873, 19.295], [4.301, 4.722, 19.307], [5.997, 7.373, 20.504], [4.238, 9.491, 24.633], [2.478, 7.224, 20.489], [5.987, 9.808, 22.814], [5.985, 1.835, 22.624], [9.488, 9.808, 22.813], [9.599, 8.747, 18.937], [6.148, 8.716, 18.874], [7.636, 4.762, 19.358], [2.486, 8.34, 24.204], [4.233, 7.051, 24.571], [7.846, 0.691, 20.965], [9.487, 3.091, 24.206], [7.92, 8.878, 14.688], [4.237, 5.676, 23.103], [7.739, 4.242, 24.634], [7.739, 7.049, 24.574], [4.238, 1.801, 24.58], [9.56, 7.252, 20.488], [2.486, 4.56, 22.815], [0.262, 2.756, 16.832], [7.792, 8.441, 20.738], [9.487, 4.555, 22.811], [5.987, 3.091, 24.207], [9.487, 8.34, 24.205], [0.841, 8.509, 20.747], [0.737, 7.049, 24.578], [4.238, 0.429, 23.108], [2.481, 7.086, 22.62], [4.228, 5.935, 20.989], [0.737, 1.8, 24.579], [0.718, 0.697, 20.992], [6.235, 8.488, 15.953], [0.637, 9.957, 19.396], [2.488, 1.838, 22.625], [9.17, 0.848, 15.398], [9.48, 2.161, 20.537], [2.487, 3.093, 24.208], [0.745, 3.211, 20.455], [0.769, 6.026, 20.92], [2.408, 2.181, 20.509], [5.988, 4.558, 22.815], [5.988, 7.084, 22.622], [5.988, 2.124, 20.492], [7.274, 6.795, 16.424], [10.156, 6.247, 16.176], [6.206, 0.697, 19.084], [7.738, 0.426, 23.106], [0.736, 5.678, 23.104], [7.716, 3.264, 20.825], [4.211, 8.46, 20.501], [7.737, 1.799, 24.576], [0.738, 0.428, 23.107], [1.883, 1.033, 18.777], [7.739, 5.675, 23.104], [9.49, 7.084, 22.622], [5.987, 8.341, 24.203], [2.488, 9.812, 22.816], [7.755, 9.683, 17.09], [9.506, 0.789, 18.924], [4.268, 4.833, 12.464], [2.848, 5.309, 13.722], [4.13, 0.813, 17.543], [4.14, 3.271, 20.74], [2.504, 8.361, 16.836], [0.682, 4.836, 18.266], [9.114, 3.349, 18.819], [1.729, 9.994, 16.411], [5.494, 7.575, 14.291], [4.364, 8.645, 17.045], [9.248, 9.537, 15.832], [8.977, 2.376, 17.105], [2.785, 6.058, 18.837], [2.602, 1.79, 17.132], [7.557, 0.766, 13.417], [8.537, 5.738, 15.463], [1.568, 4.201, 12.762], [7.664, 5.94, 21.014], [3.442, 2.357, 12.643], [8.163, 4.201, 16.611]]}, "structure_after_r2SCAN": {"cell_angstrom": [10.5, 10.5, 30.0], "elements": "Si O Si O O O O O O Si O O O O Si Si O Si O Si O O O O Si O Si Si O O Si O O Si Si Si O O O Si O Si O O O Si Si Si Si O O O O O O O O O O O Si Si O O Si O O Si O O O O Hf O O O O O O O O O O O Hf Hf Hf O Hf O O O O O Hf Hf O O Hf O Hf O O O Hf O O O O Hf Hf O O Hf O O O O Hf Hf O O Hf Hf O O Hf O O Hf O O O Hf Hf O O O Hf O Hf O Hf O O O O Te O O Te Sr O O O O Te Te O Te Sr Te O O O O", "tags": "1110101011001010111000011000011000001001101011011110011011100010000111001111212221121112122211122121222212112221222121112112111221111221122122221111111111111111111111", "positions_angstrom": [[5.195, 8.921, 13.489], [10.522, 0.863, 10.487], [2.618, 8.762, 11.724], [9.895, 1.526, 6.294], [6.176, 2.938, 12.443], [2.95, 8.216, 5.572], [3.656, 8.669, 12.967], [3.954, 6.67, 8.997], [8.736, 2.586, 12.457], [0.376, 0.449, 12.053], [7.539, 0.433, 5.526], [5.524, 9.154, 5.497], [1.674, 7.412, 11.755], [8.316, 4.594, 7.938], [6.837, 8.823, 10.875], [4.426, 3.384, 8.82], [3.4, 4.366, 15.09], [7.229, 4.519, 9.094], [1.867, 2.622, 10.566], [0.412, 2.685, 6.837], [1.203, 8.597, 7.484], [1.874, 0.763, 8.462], [1.94, 2.366, 6.421], [7.449, 5.958, 9.81], [8.231, 6.232, 11.197], [10.326, 4.081, 6.272], [7.068, 9.426, 5.968], [8.041, 10.284, 8.567], [0.317, 2.795, 8.466], [5.838, 8.18, 9.816], [1.968, 2.76, 12.19], [9.375, 7.399, 7.518], [2.1, 6.208, 7.067], [9.219, 7.242, 5.9], [4.06, 9.236, 6.227], [2.875, 1.327, 7.272], [0.939, 1.747, 12.866], [3.12, 4.274, 8.492], [8.546, 5.795, 5.575], [7.658, 3.514, 11.858], [5.994, 9.431, 12.11], [1.636, 7.568, 6.294], [7.868, 7.768, 11.518], [5.764, 4.244, 8.467], [7.538, 3.419, 10.228], [4.688, 3.318, 11.953], [8.265, 1.59, 6.403], [4.36, 8.2, 9.213], [0.634, 6.854, 10.625], [4.599, 3.042, 10.376], [7.619, 10.049, 10.118], [0.289, 7.352, 5.367], [3.415, 0.221, 6.228], [9.856, 6.078, 11.222], [3.37, 8.877, 10.295], [9.588, 9.929, 8.231], [7.694, 5.118, 12.243], [5.574, 10.09, 14.536], [9.762, 10.146, 12.878], [7.849, 1.303, 7.982], [10.303, 8.498, 8.281], [2.657, 5.803, 8.541], [1.456, 5.917, 9.613], [7.112, 9.356, 7.6], [8.732, 4.411, 6.394], [4.313, 8.902, 7.778], [8.168, 8.371, 5.366], [0.995, 1.731, 9.504], [1.72, 10.046, 11.904], [0.043, 8.13, 9.822], [4.19, 2.051, 7.918], [7.878, 3.098, 5.901], [4.831, 10.357, 18.454], [6.223, 3.812, 18.403], [3.165, 3.504, 17.919], [6.164, 6.322, 18.481], [0.977, 4.616, 24.074], [2.334, 8.908, 18.127], [4.479, 4.616, 24.074], [0.978, 9.865, 24.075], [9.73, 2.207, 22.065], [4.426, 1.054, 20.164], [9.454, 6.312, 18.47], [7.979, 9.864, 24.074], [8.122, 10.219, 18.708], [4.542, 5.035, 18.77], [6.211, 7.727, 19.933], [4.48, 9.864, 24.074], [2.693, 7.54, 19.911], [6.229, 10.182, 22.255], [6.227, 2.209, 22.065], [9.73, 10.181, 22.254], [9.847, 9.047, 18.449], [6.44, 9.031, 18.145], [7.873, 5.107, 18.835], [2.728, 8.714, 23.645], [4.475, 7.424, 24.012], [8.09, 1.069, 20.4], [9.73, 3.465, 23.647], [8.015, 9.004, 14.307], [4.479, 6.049, 22.544], [7.981, 4.615, 24.075], [7.981, 7.423, 24.015], [4.48, 2.175, 24.021], [9.787, 7.588, 19.942], [2.728, 4.934, 22.256], [0.478, 2.946, 16.317], [7.968, 8.809, 20.153], [9.73, 4.929, 22.252], [6.229, 3.464, 23.648], [9.73, 8.714, 23.646], [1.079, 8.865, 20.289], [0.979, 7.423, 24.018], [4.48, 0.802, 22.549], [2.723, 7.46, 22.061], [4.47, 6.307, 20.43], [0.98, 2.174, 24.02], [0.982, 1.062, 20.449], [6.59, 8.667, 15.901], [0.876, 10.256, 18.896], [2.731, 2.212, 22.066], [9.258, 1.178, 14.876], [9.726, 2.518, 19.971], [2.729, 3.466, 23.649], [1.007, 3.529, 19.835], [1.014, 6.366, 20.351], [2.676, 2.49, 19.947], [6.23, 4.932, 22.256], [6.23, 7.458, 22.063], [6.253, 2.463, 19.945], [7.733, 6.976, 16.176], [10.575, 6.388, 15.686], [6.468, 1.01, 18.538], [7.98, 0.799, 22.547], [0.978, 6.051, 22.545], [7.966, 3.639, 20.301], [4.448, 8.82, 19.82], [7.979, 2.173, 24.017], [0.98, 0.802, 22.548], [2.28, 1.193, 18.254], [7.981, 6.049, 22.545], [9.732, 7.457, 22.063], [6.229, 8.714, 23.644], [2.73, 10.186, 22.257], [8.156, 9.962, 16.555], [9.784, 1.111, 18.403], [4.382, 4.884, 12.357], [3.016, 5.376, 13.648], [4.473, 1.204, 16.92], [4.394, 3.625, 20.218], [2.715, 8.62, 16.271], [0.934, 5.074, 17.76], [9.301, 3.685, 18.228], [2.042, 10.281, 15.84], [5.642, 7.611, 14.31], [4.515, 8.918, 16.721], [9.544, 9.839, 15.018], [9.18, 2.635, 16.528], [3.026, 6.315, 18.29], [2.866, 2.062, 16.592], [7.393, 0.8, 13.213], [8.904, 6.089, 14.98], [1.706, 4.301, 12.703], [7.897, 6.318, 20.459], [3.517, 2.418, 12.621], [8.496, 4.357, 15.73]]}, "run_times": ["melt and quench of 2 cells with the learned potential PET-MAD, 64 runs (166 atoms): 2,461 to 4,590 s each on 4 vCPUs (AMD EPYC, Intel Xeon).", "r²SCAN relaxation, 128 runs (166 atoms): 135 to 1,340 s each on 16 vCPUs (AMD EPYC, Intel Xeon).", "HSE06 single point, 3 runs (166 atoms): 553 to 999 s each on 16 vCPUs (AMD EPYC, Intel Xeon)."]}